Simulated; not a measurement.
{"formula": "Y2Cu3Zn5", "space_group": "P-4m2", "property": "relaxed structure and formation energy", "method": {"name": "r²SCAN", "program": "dft", "known_error": "On alloys and other crystals with few anions or none in our tests, it missed measured formation enthalpies by 0.05 eV per atom and volumes by 1.5% on average. Its competing phases and elements may have used any of our builds. Put on one zero, their energies agreed within 0.13 meV per atom in nine of ten, but about one magnetic run in fifty ended in another state."}, "notes": ["The hull is built from a list of measured and predicted phases of these elements, in the same method. Most of those were relaxed by a learned potential and then loosely by DFT, which in a few left the potential's cell as it was.", "In our tests the cohesive energies of 22 transition metals missed by 0.4 eV per atom on average, and a compound carries its elements' errors in proportion.", "The states at the Fermi level are averaged over about 0.1 eV.", "A label such as Cu1 counts that element's sites, in the structure's order.", "The formation energy is relative to hcp Y (ferromagnetic in r²SCAN, unlike the real metal; the moments lower that metal by about 40 meV per Y atom), fcc Cu and hcp Zn.", "Our list of phases has no other structure of this formula, so none was compared."], "structure": {"cell": {"a": 3.968, "c": 10.725}, "sites": [["Y", "2g", 0, 0.5, 0.239], ["Cu", "1a", 0, 0, 0], ["Cu", "2g", 0, 0.5, 0.8674], ["Zn", "1b", 0.5, 0.5, 0], ["Zn", "1c", 0.5, 0.5, 0.5], ["Zn", "1d", 0, 0, 0.5], ["Zn", "2g", 0, 0.5, 0.6448]], "relaxed_in": "r²SCAN", "before_relaxation": {"source": "a calculated one from the Alexandria database", "space_group": "P-4m2", "cell": {"a": 3.952, "c": 11.178}, "sites": [["Y", "2g", 0, 0.5, 0.2371], ["Cu", "1a", 0, 0, 0], ["Cu", "2g", 0, 0.5, 0.8635], ["Zn", "1b", 0.5, 0.5, 0], ["Zn", "1c", 0.5, 0.5, 0.5], ["Zn", "1d", 0, 0, 0.5], ["Zn", "2g", 0, 0.5, 0.6464]]}}, "values": {"formation_energy_eV_per_atom": -0.275, "energy_above_hull_meV_per_atom": 80, "cohesive_energy_eV_per_atom": 3.0, "band_gap_eV": 0.0, "states_at_fermi_level_per_eV_per_atom": 0.52, "unenhanced_sommerfeld_coefficient_mJ_per_K2_per_mol_of_atoms": 1.22, "density_g_per_cm3": 6.84, "volume_Å3_per_atom": 16.88, "magnetic_order": "none", "dimensions_of_bonding": 3, "is_polar": false, "nearest_neighbours_Å": {"Cu–Zn": 2.39, "Cu–Cu": 2.44, "Zn–Zn": 2.52, "Y–Cu": 3.03}, "neighbours": {"Y": "6 Cu (4 at 3.03 and 2 at 3.24 Å) and 10 Zn (4 at 3.07, 2 at 3.24 and 4 at 3.43 Å)", "Cu1": "4 Cu at 2.44 Å, 4 Zn at 2.81 Å and 4 Y at 3.24 Å [distorted cuboctahedron]", "Cu2": "3 Zn (1 at 2.39 and 2 at 2.44 Å), 2 Cu at 2.44 Å and 4 Y at 3.03 Å", "Zn1": "8 Cu (4 at 2.44 and 4 at 2.81 Å) and 4 Y at 3.24 Å [distorted cuboctahedron]", "Zn2 and Zn3": "8 Zn at 2.52 to 2.81 Å and 4 Y at 3.43 Å [distorted cuboctahedron]", "Zn4": "1 Cu at 2.39 Å, 4 Zn at 2.52 Å and 4 Y at 3.07 Å"}, "shortest_distances_of_other_pairs_Å": {"Y–Y": 3.97}, "lowest_mixture_of_other_formulas": [{"formula": "Y2Cu5Zn5", "space_group": "Pmmm", "share_of_atoms": 0.4, "formation_energy_eV_per_atom": -0.319, "structure_is_by_analogy": true}, {"formula": "YCu2Zn3", "space_group": "P6/mmm", "share_of_atoms": 0.4, "formation_energy_eV_per_atom": -0.342, "structure_is_by_analogy": true}, {"formula": "YZn2", "space_group": "Imma", "share_of_atoms": 0.2, "formation_energy_eV_per_atom": -0.453, "structure_is_by_analogy": true}], "energy_above_that_mixture_meV_per_atom": 80}, "notes_on_the_results": {"notes": ["DFT reaches this structure both by itself and after a learned potential has taken the relaxation's first steps. No distortion of lower symmetry was looked for, except any that an order of spins or orbitals brings, so the crystal may be unstable against one.", "No lower state came from starting with parallel or opposed spins."]}, "run_times": {"relaxation_and_ground_state": ["The learned potential PET-MAD, first guess at the structure, which DFT may not use (10 atoms): 15 s on 4 vCPUs (AMD EPYC).", "r²SCAN single point, 12 runs: from 13 s (10 atoms, 200 k-points, light settings) to 75 s (20 atoms, 98 k-points, spin-polarised, light settings) on 4 vCPUs (Intel Xeon), summing to 7.3 min.", "r²SCAN single point, 2 runs (20 atoms, spin-polarised, light settings): 16 s (100 k-points) and 22 s (128 k-points) on 16 vCPUs (AMD EPYC).", "r²SCAN relaxation, 2 runs (10 atoms, 256 k-points): 5 s (2 steps) and 10 s (6 steps) on 16 vCPUs.", "r²SCAN relaxation (10 atoms, 100 k-points, 5 steps): 11 s on 4 vCPUs (AMD EPYC).", "r²SCAN single point with band energies (10 atoms, 256 k-points, bands at 126 k-points): 8 s on 16 vCPUs (AMD EPYC).", "Together these used 47 vCPU-minutes."]}}